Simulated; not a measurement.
{"formula": "C11H10N2O3", "space_group": "P2_1/m", "property": "band gap", "method": {"name": "HSE06, without phonons or spin–orbit coupling, but for the values that name the coupling", "program": "dft", "known_error": ""}, "notes": ["Coordinates of k are in the reciprocal axes of the conventional cell."], "values": {"band_gap_eV": 2.73, "gap_type": "indirect", "valence_top_at": "zone-boundary point k = (0.5, 0, −0.5)", "conduction_bottom_at": "Γ", "least_direct_gap_eV": 2.88, "least_direct_gap_at": "Γ", "band_gap_with_spin_orbit_eV": 2.73}, "structure": {"cell": {"a": 3.943, "b": 12.031, "c": 10.197, "beta": 93}, "sites": [["C", "2e", 0.0471, 0.25, 0.3924], ["C", "2e", 0.6762, 0.25, 0.7345], ["C", "2e", 0.73, 0.25, 0.2252], ["C", "4f", 0.0355, 0.6453, 0.0893], ["C", "4f", 0.1008, 0.6615, 0.6862], ["C", "4f", 0.362, 0.1515, 0.5612], ["C", "4f", 0.4339, 0.6492, 0.3274], ["H", "4f", 0.077, 0.0884, 0.8418], ["H", "4f", 0.1471, 0.163, 0.9915], ["H", "4f", 0.2575, 0.6055, 0.0495], ["H", "4f", 0.2649, 0.0773, 0.5125], ["H", "4f", 0.3628, 0.5688, 0.2879], ["O", "2e", 0.5399, 0.25, 0.128], ["O", "4f", 0.0983, 0.5595, 0.6834], ["N", "2e", 0.2584, 0.25, 0.5047], ["N", "2e", 0.8694, 0.25, 0.8461]], "relaxed_in": "r²SCAN+rVV10", "starting_structure": "a measured one from the Crystallography Open Database"}, "ground_state": {"method": "r²SCAN+rVV10", "program": "dft", "energy_above_hull_meV_per_atom": 284, "band_gap_eV": 1.75, "magnetic_order": "none"}, "notes_on_the_results": {"notes": ["Spin–orbit coupling doesn't change the gap in r²SCAN on this structure, and so is taken not to change HSE06's.", "The remaining notes are on the crystal's structure and ground state.", "Its volume ends 7% smaller than in the measured structure from which it began. The calculation leaves out thermal and zero-point expansion."]}, "run_times": {"this_property": ["HSE06 single point with band energies (52 atoms, 20 k-points, bands at 6 k-points): 23 s on 32 vCPUs (AMD EPYC).", "r²SCAN single point, 2 runs (52 atoms): 7 s (20 k-points) and 11 s (80 k-points) on 16 vCPUs (AMD EPYC).", "r²SCAN single point with band energies, 2 runs (52 atoms, 20 k-points): 7 s (bands at 5 k-points) and 27 s (bands at 80 k-points) on 16 vCPUs (AMD EPYC).", "r²SCAN+SOC single point with band energies (52 atoms, 20 k-points, with a search for the band edges over many further k-points): 21 s on 16 vCPUs (AMD EPYC).", "Together these used 32 vCPU-minutes.", "Of these, the runs added for a study of the band edges with spin–orbit coupling (methods run: r²SCAN, r²SCAN+SOC) used 19 vCPU-minutes.", "A calculation may also rest on runs that weren't added for it."]}}